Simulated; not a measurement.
{"formula": "GdHI2", "space_group": "P6_3/mmc", "property": "magnetic ordering temperature, exchange couplings and magnons", "method": {"name": "r²SCAN+rVV10 fit to collinear orders' energies, with a classical Monte Carlo", "program": "The DFT code and UppASD 6.0.2", "known_error": "Our tests had too few crystals with such spins to give its error."}, "notes": ["These values belong to the calculated collinear order, which may well not be the real one, and another order would have others.", "The couplings are from the energies of collinear orders, with the relaxed crystal held. 11 runs were made, in cells of up to 32 atoms. The k-meshes have 12 to 72 points.", "The model leaves out anisotropy, which can hold a collinear order against a small gain.", "The Curie–Weiss temperature is much rougher than an ordering temperature, and can have the wrong sign where couplings compete.", "A coupling's neighbours are the number of such pairs that an atom of its first site has, on average.", "With the same couplings, quantum spins S would have mean-field and Curie–Weiss temperatures (S + 1)/S times as large as these classical ones.", "The model leaves out the spins' dipolar energy, which matters where they order at a few kelvin.", "The values leave out spin–orbit coupling.", "The remaining notes are on the crystal's structure and ground state.", "The gap of a halide in r²SCAN+rVV10 is typically 25 to 35% too narrow, by our tests.", "With spin–orbit coupling a gap in r²SCAN+rVV10 is usually too narrow, so it needn't be nearer the real one than the gap without.", "r²SCAN+rVV10 can choose the wrong magnetic order, or give one to a crystal that really has none."], "caution": "Some of these results are doubtful; see the notes after them.", "values": {"neel_temperature_K": null, "mean_field_temperature_K": null, "curie_weiss_temperature_K": -12, "model_keeps_the_order": false, "magnon_bandwidth_meV": null, "mean_spins_with_what_they_induce_μB": {"Gd": 7.0}, "chief_couplings": [{"pair": "Gd–Gd", "distance_Å": 4.02, "neighbours": 6, "spins": "67% opposed", "J_meV": -0.53}]}, "structure": {"cell": {"a": 4.02, "c": 15.451}, "sites": [["Gd", "2b", 0, 0, 0.25], ["H", "2c", "1/3", "2/3", 0.25], ["I", "4f", "1/3", "2/3", 0.6126]], "relaxed_in": "r²SCAN+rVV10", "starting_structure": "a calculated one from the Open Quantum Materials Database"}, "ground_state": {"method": "r²SCAN+rVV10", "program": "dft", "energy_above_hull_meV_per_atom": 0, "magnetic_order": "antiferromagnetic"}, "notes_on_the_results": {"notes": ["They are fitted to E = −Σ J e·e over pairs of unit vectors, so a positive J favours parallel spins. There are 4 couplings, out to 8.0 Å, which take in those of longer bonds. Of the couplings, 3 are too small to tell from none, and taken as none. The fit misses the energies by 0.06 meV per spin, where those energies span 2.2 meV per spin. So large a misfit could hide weak couplings that matter, so the results are rough.", "All of one atom's couplings add up to: Gd +1.05 meV. In such a sum each counts as positive where it favours this order. In the model, parallel spins lie 2.1 meV per spin above this order, with the structure held.", "Cooled in UppASD, the model ends in a spiral or canted state, 0.26 meV per spin below this order. That gain is 33.3% of the cooled state's energy. In that state the Gd–Gd pairs at 4.02 Å that are parallel in this order have a mean cosine of −0.50, and the Gd–Gd pairs at 4.02 Å that are opposed in this order have a mean cosine of −0.50.", "In a classical Monte Carlo (UppASD) the cooled state orders at 1.9 K, against 6.1 K in mean field. Since that state isn't the collinear order that was calculated, neither of its temperatures is given as a value. In one direction its order has next to no stiffness, since its layers or chains are hardly coupled or since couplings cancel, and a lone layer or chain of such spins never quite orders. So the Monte Carlo's figure is only an estimate: the temperature at which the order spreads across the finite sample that was simulated, or across one of its layers. Whether and where the real crystal orders would depend on its anisotropy and on quantum fluctuations, which are left out.", "The remaining notes are on the crystal's structure and ground state.", "The ground state's band edges weren't searched for again with spin–orbit coupling, so its gap with that may be too wide."]}, "run_times": {"this_property": ["r²SCAN+rVV10 single point, 6 runs (32 atoms, 12 k-points, spin-polarised): 13 to 28 s each on 16 vCPUs, summing to 1.9 min.", "r²SCAN+rVV10 single point, 5 runs (spin-polarised): from 10 s (8 atoms, 72 k-points) to 16 s (16 atoms, 24 k-points) on 4 vCPUs (AMD EPYC), summing to 67 s.", "UppASD, classical Heisenberg Monte Carlo temperature scan with the model's ground state (8 spins and 24 couplings per cell, supercells of some thousands of spins): 47 s on 16 vCPUs (AMD EPYC).", "Together these used 47 vCPU-minutes."]}}